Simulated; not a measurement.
{"formula": "Ti2O3F", "space_group": "Pmn2_1", "property": "band gap", "method": {"name": "HSE06, without phonons or spin–orbit coupling", "program": "dft", "known_error": "In our tests HSE06 and r²SCAN disagreed on which magnets are half-metals, as on Co₂MnSi and Co₂FeSi, and we have no test of one spin's gap against measurement."}, "notes": ["HSE06 exaggerates a metal's splitting of the spins, and can make a half-metal of one that really has no such gap, or no moments.", "The calculation keeps the crystal's symmetry, so it could miss a gap that needs orbitals or charges to order, or atoms to pair.", "The remaining notes are on the crystal's structure and ground state.", "r²SCAN+U can choose the wrong magnetic order, or give one to a crystal that really has none.", "A U can give moments to a compound with one d electron that really has none, as it does the metal SrVO₃, and VO₂, whose ions really pair."], "caution": "The crystal's structure or ground state is in some doubt; see the notes after the results.", "values": {"band_gap_eV": 0.0, "gap_of_one_spin_eV": 4.4, "sizes_of_the_largest_moments_within_atomic_spheres_μB": {"Ti": 0.49}}, "structure": {"cell": {"a": 2.98, "b": 9.37, "c": 4.715}, "sites": [["Ti", "2a", 0, 0.1152, 0], ["Ti", "2a", 0, 0.6148, 0.0655], ["O", "2a", 0, 0.482, 0.7513], ["O", "2a", 0, 0.7767, 0.3349], ["O", "2a", 0, 0.9709, 0.7276], ["F", "2a", 0, 0.2726, 0.3399]], "relaxed_in": "r²SCAN+U (U = 1.4 eV on Ti)", "starting_structure": "a calculated one, made by putting other elements into a structure from the Materials Project or the Crystallography Open Database and relaxing it with the learned potential PET-OMat"}, "ground_state": {"method": "r²SCAN+U", "program": "dft", "energy_above_hull_meV_per_atom": 25, "band_gap_eV": 0.0, "magnetic_order": "ferromagnetic"}, "notes_on_the_results": {"notes": ["It is a half-metal in HSE06: the minority spin has a gap of 4.40 eV, with the Fermi level about 3.5 eV above the gap's lower edge.", "In r²SCAN+U it is a half-metal too.", "The remaining notes are on the crystal's structure and ground state.", "The crystal comes out as a metal with its U, which suits insulators: a U favours moments, and an order of charges or orbitals that would open a gap can be missed."]}, "run_times": {"this_property": ["HSE06 single point with band energies, 2 runs (12 atoms, 150 k-points, bands at 13 k-points, spin-polarised): 69 to 87 s each on 16 vCPUs (AMD EPYC).", "PBEsol+U single point, 2 runs (12 atoms, 30 k-points, spin-polarised): 14 to 20 s each on 4 vCPUs (AMD EPYC).", "PBEsol+U search for the lowest filling of the orbitals (12 atoms, 30 k-points, spin-polarised, light settings): 2.1 min on 4 vCPUs (AMD EPYC).", "Together these used 52 vCPU-minutes."]}}